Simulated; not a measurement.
{"formula": "MnIr5Ga4", "space_group": "P4/mmm", "property": "Mössbauer parameters", "of": {"nucleus": "193Ir"}, "method": {"name": "r²SCAN", "program": "dft", "known_error": "These runs use the DFT code's usual PAW data, as the ground state did."}, "notes": ["The hyperfine field rests on the calculated magnetic order, leaves out its orbital and dipolar parts, which can be as large, and isn't given as a value. It has hardly been tested at this nucleus, and may be several times off.", "Spin–orbit coupling is left out, which can move the gradients at and beside Ir. In our tests it moved some heavy elements' by next to nothing, and Bi's in Bi₂Se₃ by over half.", "The gradients are those of the magnetic state, whose order, uneven filling of the orbitals or slight distortion can give a site a gradient or an asymmetry that the structure's symmetry forbids.", "The remaining notes are on the crystal's structure and ground state.", "r²SCAN can give a metal moments that are too large, or that the real one lacks, and can choose the wrong order."], "caution": "Some of these results are doubtful; see the notes after them.", "values": {"sites": {"Ir1": {"isomer_shift_mm_per_s": -1.27, "quadrupole_splitting_mm_per_s": -0.62, "Vzz_1e21_V_per_m2": -4.05, "asymmetry": 0, "Vzz_axis": "along c", "contact_hyperfine_field_T": null}, "Ir2": {"isomer_shift_mm_per_s": -0.72, "quadrupole_splitting_mm_per_s": 0.46, "Vzz_1e21_V_per_m2": 3.0, "asymmetry": 0, "Vzz_axis": "along c", "contact_hyperfine_field_T": null}, "Ir3": {"isomer_shift_mm_per_s": -1.28, "quadrupole_splitting_mm_per_s": -0.7, "Vzz_1e21_V_per_m2": -4.53, "asymmetry": 0, "Vzz_axis": "along c", "contact_hyperfine_field_T": null}}, "mean_isomer_shift_mm_per_s": -1.05}, "structure": {"cell": {"a": 3.034, "c": 15.102}, "sites": [["Mn", "1a", 0, 0, 0], ["Ir", "1d", 0.5, 0.5, 0.5], ["Ir", "2h", 0.5, 0.5, 0.1043], ["Ir", "2h", 0.5, 0.5, 0.3017], ["Ga", "2g", 0, 0, 0.1974], ["Ga", "2g", 0, 0, 0.3994]], "relaxed_in": "r²SCAN", "starting_structure": "a calculated one from the Alexandria database"}, "ground_state": {"method": "r²SCAN", "program": "dft", "energy_above_hull_meV_per_atom": 22, "magnetic_order": "antiferromagnetic"}, "notes_on_the_results": {"notes": ["The parameters are for atoms at rest. Velocities are for the γ ray of 73 keV. The splitting has the sign of eQVzz, for the ground level's tabulated quadrupole moment Q of +751 mb (Stone, IAEA, INDC(NDS)-0833, 2021). A site's number counts its element's sites in the structure's order.", "At Ir1 the calculation gives a contact hyperfine field of zero.", "At Ir2, a coarser mesh of k-points changes the quadrupole splitting by 0.05 mm/s.", "At Ir2 the calculation gives a contact hyperfine field of size 97.8 T.", "At Ir3 the calculation gives a contact hyperfine field of size 2.9 T.", "By Löwdin's projections in the DFT code, Ir1's d orbitals hold 8.14 electrons, and dxy + dx²−y² − (dxz + dyz)/2 − dz² is +0.01, with z along the axis of Vzz; Ir2's d orbitals hold 8.18 electrons, and dxy + dx²−y² − (dxz + dyz)/2 − dz² is −0.01, with z along the axis of Vzz; Ir3's d orbitals hold 8.14 electrons, and dxy + dx²−y² − (dxz + dyz)/2 − dz² is 0.00, with z along the axis of Vzz. These counts move charge from anions to cations, so they compare only between sites with like neighbours, and to about 0.03 electron. A positive imbalance makes Vzz more positive, but uneven p orbitals, which aren't counted, often outweigh it.", "The isomer shift is against Ir metal, from the density at the nucleus by a straight line that is fitted to the measured shifts of 7 sites. So few sites make the known error itself unsure, and five of them are complex ions, which we calculated in salts of our own choice."]}, "run_times": {"this_property": ["r²SCAN single point with electric field gradients (20 atoms, 900 k-points, spin-polarised): 87 s on 16 vCPUs (Intel Xeon).", "r²SCAN single point with electric field gradients on a coarser k-mesh as a check (20 atoms, 324 k-points, spin-polarised): 4.1 min on 4 vCPUs (Intel Xeon).", "r²SCAN single point (20 atoms, 338 k-points, spin-polarised): 99 s on 16 vCPUs (Intel Xeon).", "Together these used 66 vCPU-minutes."]}}